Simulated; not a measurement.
{"formula": "YMnRhGe2", "space_group": "I-4m2", "property": "relaxed structure and formation energy", "method": {"name": "r²SCAN", "program": "dft", "known_error": "On magnetic metals in our tests, it missed measured formation enthalpies by 0.08 eV per atom and volumes by 2% on average. Its competing phases and elements may have used any of our builds. Put on one zero, their energies agreed within 0.13 meV per atom in nine of ten, but about one magnetic run in fifty ended in another state."}, "notes": ["A learned potential took the relaxation's first steps, and DFT finished it. No distortion of lower symmetry was looked for, except any that an order of spins or orbitals brings, so the crystal may be unstable against one.", "The hull is built from a list of measured and predicted phases of these elements, in the same method. Most of those were relaxed by a learned potential and then loosely by DFT, which in a few left the potential's cell as it was.", "In our tests the cohesive energies of 22 transition metals missed by 0.4 eV per atom on average, and a compound carries its elements' errors in proportion.", "The states at the Fermi level are averaged over about 0.1 eV.", "The formation energy is relative to hcp Y (ferromagnetic in r²SCAN, unlike the real metal; the moments lower that metal by about 40 meV per Y atom), antiferromagnetic δ-Mn (lower in r²SCAN than its usual form), fcc Rh and diamond Ge.", "Our list of phases has no other structure of this formula, so none was compared.", "r²SCAN can give a metal moments that are too large, or that the real one lacks, and can choose the wrong order."], "caution": "Some of these results are doubtful; see the notes after them.", "values": {"formation_energy_eV_per_atom": -0.806, "energy_above_hull_meV_per_atom": 0, "cohesive_energy_eV_per_atom": 4.92, "band_gap_eV": 0.0, "states_at_fermi_level_per_eV_per_atom": 0.35, "unenhanced_sommerfeld_coefficient_mJ_per_K2_per_mol_of_atoms": 0.83, "density_g_per_cm3": 7.43, "volume_Å3_per_atom": 17.53, "magnetic_order": "antiferromagnetic", "kind_of_order_is_decided_in_this_method": true, "net_moment_μB_per_formula_unit": 0.0, "dimensions_of_bonding": 3, "is_polar": false, "nearest_neighbours_Å": {"Ge–Ge": 2.48, "Mn–Ge": 2.49, "Rh–Ge": 2.49, "Y–Ge": 3.11}, "neighbours": {"Y": "8 Ge at 3.11 Å, 4 Mn at 3.37 Å and 4 Rh at 3.37 Å", "Mn": "4 Ge at 2.49 Å, 4 Rh at 2.85 Å and 4 Y at 3.37 Å", "Rh": "4 Ge at 2.49 Å, 4 Mn at 2.85 Å and 4 Y at 3.37 Å", "Ge": "1 Ge at 2.48 Å, 2 Mn at 2.49 Å, 2 Rh at 2.49 Å and 4 Y at 3.11 Å"}, "lowest_mixture_of_other_formulas": [{"formula": "YMn2Ge2", "space_group": "I4/mmm", "share_of_atoms": 0.5, "formation_energy_eV_per_atom": -0.588, "structure_is_from": "the Materials Project"}, {"formula": "YRh2Ge2", "space_group": "I4/mmm", "share_of_atoms": 0.5, "formation_energy_eV_per_atom": -0.955, "structure_is_from": "the Materials Project"}], "energy_above_that_mixture_meV_per_atom": -34}, "structure": {"cell": {"a": 4.027, "c": 10.811}, "sites": [["Y", "2a", 0, 0, 0], ["Mn", "2c", 0, 0.5, 0.25], ["Rh", "2d", 0, 0.5, 0.75], ["Ge", "4e", 0, 0, 0.3854]], "relaxed_in": "r²SCAN", "before_relaxation": {"source": "a calculated one from the Alexandria database", "space_group": "I-4m2", "cell": {"a": 4.064, "c": 10.657}, "sites": [["Y", "2a", 0, 0, 0], ["Mn", "2c", 0, 0.5, 0.25], ["Rh", "2d", 0, 0.5, 0.75], ["Ge", "4e", 0, 0, 0.3831]]}}, "notes_on_the_results": {"notes": ["The relaxed crystal is itself among the listed phases, one from Alexandria.", "In its magnetic order, a distortion shifts atoms by up to 0.01 Å, which is averaged out in the structure that is given."]}, "run_times": {"relaxation_and_ground_state": ["The learned potential PET-OMat, first guess at the structure, which DFT may not use (5 atoms): 10 s on 4 vCPUs (AMD EPYC).", "r²SCAN single point, 6 runs (spin-polarised): from 9 s (5 atoms, 128 k-points) to 31 s (10 atoms, 256 k-points, light settings) on 4 vCPUs (AMD EPYC), summing to 1.9 min.", "r²SCAN single point, 3 runs (10 atoms, spin-polarised): from 20 s to 29 s (both of those: 288 k-points, light settings) on 16 vCPUs, summing to 74 s.", "r²SCAN relaxation, 2 runs (spin-polarised, 5 steps): 12 s (5 atoms, 512 k-points) and 33 s (10 atoms, 240 k-points) on 16 vCPUs (AMD EPYC).", "r²SCAN single point with band energies (10 atoms, 540 k-points, bands at 314 k-points, spin-polarised): 55 s on 16 vCPUs (AMD EPYC).", "Together these used 54 vCPU-minutes."]}}